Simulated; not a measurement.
{"formula": "MgGa2Br8", "space_group": "C2/c", "property": "relaxed structure and formation energy", "method": {"name": "r²SCAN+rVV10", "program": "dft", "known_error": "On crystals of molecules or chains in our tests, it missed measured formation enthalpies by 0.07 eV per atom and volumes by 3% on average. Its competing phases and elements may have used any of our builds. Put on one zero, their energies agreed within 0.13 meV per atom in nine of ten, but about one magnetic run in fifty ended in another state."}, "notes": ["A learned potential took the relaxation's first steps, and DFT finished it. No distortion of lower symmetry was looked for, except any that an order of spins or orbitals brings, so the crystal may be unstable against one.", "The hull is built from a list of measured and predicted phases of these elements, in the same method. Most of those were relaxed by a learned potential and then loosely by DFT, which in a few left the potential's cell as it was.", "A label such as Br1 counts that element's sites, in the structure's order.", "The formation energy is relative to hcp Mg, α-Ga and solid Br₂.", "The gap of a halide in r²SCAN+rVV10 is typically 25 to 35% too narrow, by our tests."], "structure": {"cell": {"a": 18.16, "b": 7.92, "c": 12.414, "beta": 131.92}, "sites": [["Mg", "4e", 0, -0.0083, 0.25], ["Ga", "8f", 0.0881, 0.2565, 0.5337], ["Br", "8f", 0.0746, 0.2323, 0.1934], ["Br", "8f", 0.0901, 0.2588, 0.7262], ["Br", "8f", 0.1597, 0.0076, 0.5304], ["Br", "8f", 0.1684, 0.4926, 0.5529]], "relaxed_in": "r²SCAN+rVV10", "before_relaxation": {"source": "a guess, made by putting other elements into another crystal's structure, and relaxing or resizing it with learned potentials", "space_group": "C2/c", "cell": {"a": 18.435, "b": 8.648, "c": 12.376, "beta": 130.04}, "sites": [["Mg", "4e", 0, 0.0045, 0.25], ["Ga", "8f", 0.0859, 0.2456, 0.5356], ["Br", "8f", 0.0699, 0.224, 0.1837], ["Br", "8f", 0.09, 0.2325, 0.731], ["Br", "8f", 0.1536, 0.0192, 0.5229], ["Br", "8f", 0.1626, 0.4648, 0.5561]]}}, "values": {"formation_energy_eV_per_atom": -1.14, "energy_above_hull_meV_per_atom": 0, "cohesive_energy_eV_per_atom": 2.93, "band_gap_eV": 3.53, "gap_is_direct": true, "least_direct_gap_eV": 3.53, "density_g_per_cm3": 4.01, "volume_Å3_per_atom": 30.19, "magnetic_order": "none", "dimensions_of_bonding": 1, "is_polar": false, "nearest_neighbours_Å": {"Ga–Br": 2.28, "Mg–Br": 2.66}, "neighbours": {"Mg": "6 Br (2 at 2.66, 2 at 2.69 and 2 at 2.71 Å) [MgBr₆ octahedron, angles 86 to 96°]", "Ga": "4 Br at 2.28 to 2.38 Å [GaBr₄ tetrahedron, angles 100 to 113°]", "Br1": "1 Ga at 2.36 Å and 1 Mg at 2.69 Å", "Br2": "1 Ga at 2.37 Å and 1 Mg at 2.71 Å", "Br3": "1 Ga at 2.38 Å and 1 Mg at 2.66 Å", "Br4": "1 Ga at 2.28 Å"}, "shortest_distances_of_other_pairs_Å": {"Mg–Ga": 3.44}, "lowest_mixture_of_other_formulas": [{"formula": "GaBr3", "space_group": "P2_1/c", "share_of_atoms": 0.727, "formation_energy_eV_per_atom": -0.912, "structure_is_from": "the Materials Project"}, {"formula": "MgBr2", "space_group": "P-3m1", "share_of_atoms": 0.273, "formation_energy_eV_per_atom": -1.71, "structure_is_from": "the Materials Project"}], "energy_above_that_mixture_meV_per_atom": -10}, "notes_on_the_results": {"notes": ["Through its 6 Br, Mg shares edges with 2 Ga, and corners with 2 Ga. Through its 4 Br, Ga shares an edge with 1 Mg, and a corner with 1 Mg.", "The strongest bonds, judged by their lengths, form chains, and the shortest contact between those is Br–Br at 3.83 Å.", "Another structure of this formula, one from Alexandria in space group C2/m, lies 7 meV per atom above the crystal.", "No moments survive from a start with parallel spins.", "The band gap is direct, at Γ."]}, "run_times": {"relaxation_and_ground_state": ["The learned potential PET-MAD, first guess at the structure, which DFT may not use (22 atoms): 16 s on 4 vCPUs (AMD EPYC).", "r²SCAN+rVV10 single point (22 atoms, 18 k-points, spin-polarised): 27 s on 16 vCPUs (AMD EPYC).", "r²SCAN+rVV10 relaxation, 2 runs (22 atoms): 20 s (60 k-points, 2 steps) and 28 s (18 k-points, 7 steps) on 16 vCPUs (Intel Xeon).", "r²SCAN+rVV10 single point with band energies, 2 runs (22 atoms, 18 k-points): 9 s (bands at 5 k-points) and 43 s (bands at 46 k-points) on 16 vCPUs.", "Together these used 35 vCPU-minutes."]}}